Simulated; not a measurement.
{"formula": "PbUSiO6·H2O", "space_group": "P2_1/c", "property": "Bader charges", "method": {"name": "r²SCAN, with Bader's analysis of the density", "program": "our DFT code", "known_error": "In our tests on over 100 crystals, our DFT code's and VASP's mean charges of an element differed by 0.01 e in the median, and by about 0.3 e at most, in perchlorates, where our DFT code's match a calculation with all the electrons."}, "notes": ["Sites are numbered by element in the order of the structure's list, and are given only where an element's atoms differ by 0.05 e or more.", "A Bader charge is not an oxidation state: in a salt it's usually smaller, and in an alloy it also counts how the atoms share the space.", "Our own script averages the atoms' charges, and gives any maximum of the density on a bond between two like atoms of a non-metal or metalloid to those atoms.", "The values leave out spin–orbit coupling.", "The remaining notes are on the crystal's structure and ground state.", "Where empty 5f levels set the gap, that in r²SCAN can be far narrower than a hybrid functional's, and we haven't tested it against measurement.", "With spin–orbit coupling a gap in r²SCAN is usually too narrow, so it needn't be nearer the real one than the gap without."], "caution": "The crystal's structure or ground state is in some doubt; see the notes after the results.", "structure": {"cell": {"a": 6.782, "b": 6.897, "c": 13.293, "beta": 104.24}, "sites": [["Pb", "4e", 0.065, 0.0658, 0.3783], ["U", "4e", 0.4758, 0.227, 0.1769], ["H", "4e", 0.0622, 0.5192, 0.589], ["H", "4e", 0.1341, 0.5238, 0.3751], ["Si", "4e", 0.4042, 0.7107, 0.0738], ["O", "4e", 0.0695, 0.0723, 0.9103], ["O", "4e", 0.1747, 0.633, 0.026], ["O", "4e", 0.2051, 0.2249, 0.6634], ["O", "4e", 0.2486, 0.6855, 0.2999], ["O", "4e", 0.4102, 0.5935, 0.6441], ["O", "4e", 0.4629, 0.2315, 0.5112], ["O", "4e", 0.4774, 0.0606, 0.3338]], "relaxed_in": "r²SCAN", "starting_structure": "a calculated one from the Materials Project"}, "values": {"mean_charges_e": {"Pb": 1.51, "U": 3.08, "H": 0.62, "Si": 3.31, "O": -1.31}, "charges_of_unlike_sites_e": {"O1": -1.23, "O2": -1.51, "O3": -0.99, "O4": -1.01, "O5": -1.48, "O6": -1.47, "O7": -1.46}, "mean_basin_volumes_Å3": {"Pb": 22.7, "U": 14.2, "H": 1.9, "Si": 2.9, "O": 15.3}}, "ground_state": {"method": "r²SCAN", "program": "our DFT code", "energy_above_hull_meV_per_atom": 0, "magnetic_order": "none"}, "notes_on_the_results": {"notes": ["The remaining notes are on the crystal's structure and ground state.", "The ground state's band edges weren't searched for again with spin–orbit coupling, so its gap with that may be too wide."]}, "run_times": {"this_property": ["Our DFT code, r²SCAN single point with Bader charges (48 atoms, 72 k-points): 38 s on 16 vCPUs (AMD EPYC)."]}}